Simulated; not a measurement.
{"formula": "Y2RhAuIn4", "space_group": "Amm2", "property": "Bader charges", "method": {"name": "r²SCAN, with Bader's analysis of the density", "program": "our DFT code", "known_error": "In our tests on over 100 crystals, our DFT code's and VASP's mean charges of an element differed by 0.01 e in the median, and by about 0.3 e at most, in perchlorates, where our DFT code's match a calculation with all the electrons."}, "notes": ["A Bader charge is not an oxidation state: in a salt it's usually smaller, and in an alloy it also counts how the atoms share the space.", "Our own script averages the atoms' charges, and gives any maximum of the density on a bond between two like atoms of a non-metal or metalloid to those atoms.", "Electrons between the atoms, as in an electride, count as an atom's unless the density has a maximum there.", "The values leave out spin–orbit coupling."], "structure": {"cell": {"a": 7.51, "b": 4.47, "c": 10.598}, "sites": [["Y", "2a", 0, 0, 0], ["Y", "2b", 0.5, 0, 0.1476], ["Rh", "2a", 0, 0, 0.2814], ["Au", "2b", 0.5, 0, 0.8602], ["In", "4c", 0.1949, 0, 0.7081], ["In", "4c", 0.2931, 0, 0.4341]], "relaxed_in": "r²SCAN", "starting_structure": "a calculated one from the Open Quantum Materials Database"}, "values": {"mean_charges_e": {"Y": 1.67, "Rh": -1.35, "Au": -1.53, "In": -0.12}, "mean_basin_volumes_Å3": {"Y": 17.0, "Rh": 23.9, "Au": 26.8, "In": 23.3}}, "ground_state": {"method": "r²SCAN", "program": "our DFT code", "energy_above_hull_meV_per_atom": 33, "magnetic_order": "none"}, "run_times": {"this_property": ["Our DFT code, r²SCAN single point with Bader charges (8 atoms, 540 k-points): 47 s on 4 vCPUs (AMD EPYC)."]}}